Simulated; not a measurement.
{"formula": "V3GeC2", "space_group": "P6_3/mmc", "property": "relaxed structure and formation energy", "method": {"name": "r²SCAN", "program": "dft", "known_error": "On magnetic metals in our tests, it missed measured formation enthalpies by 0.08 eV per atom and volumes by 2% on average. Its competing phases and elements may have used any of our builds. Put on one zero, their energies agreed within 0.13 meV per atom in nine of ten, but about one magnetic run in fifty ended in another state."}, "notes": ["A learned potential took the relaxation's first steps, and DFT finished it. No distortion of lower symmetry was looked for, except any that an order of spins or orbitals brings, so the crystal may be unstable against one.", "The hull is built from a list of measured and predicted phases of these elements, in the same method. Most of those were relaxed by a learned potential and then loosely by DFT, which in a few left the potential's cell as it was.", "In our tests the cohesive energies of 22 transition metals missed by 0.4 eV per atom on average, and a compound carries its elements' errors in proportion.", "The states at the Fermi level are averaged over about 0.1 eV.", "A label such as V1 counts that element's sites, in the structure's order.", "The formation energy is relative to bcc V, diamond Ge and graphite.", "Our list of phases has no other structure of this formula, so none was compared."], "caution": "Some of these results are doubtful; see the notes after them.", "values": {"formation_energy_eV_per_atom": -0.539, "energy_above_hull_meV_per_atom": 33, "cohesive_energy_eV_per_atom": 6.06, "band_gap_eV": 0.0, "states_at_fermi_level_per_eV_per_atom": 0.7, "unenhanced_sommerfeld_coefficient_mJ_per_K2_per_mol_of_atoms": 1.64, "density_g_per_cm3": 6.37, "volume_Å3_per_atom": 10.84, "magnetic_order": "antiferromagnetic", "kind_of_order_is_decided_in_this_method": true, "net_moment_μB_per_formula_unit": 0.0, "dimensions_of_bonding": 3, "is_polar": false, "nearest_neighbours_Å": {"V–C": 2.0, "V–Ge": 2.64}, "neighbours": {"V1": "6 C at 2.10 Å and 12 V (6 at 2.84 and 6 at 2.96 Å) [VC₆ octahedron]", "V2": "3 C at 2.00 Å, 3 Ge at 2.64 Å and 9 V (3 at 2.84 and 6 at 2.96 Å)", "Ge": "6 V at 2.64 Å and 6 Ge at 2.96 Å [anticuboctahedron]", "C": "6 V (3 at 2.00 and 3 at 2.10 Å) [CV₆ octahedron, angles 88 to 95°]"}, "lowest_mixture_of_other_formulas": [{"formula": "V2GeC", "space_group": "P6_3/mmc", "share_of_atoms": 0.5, "formation_energy_eV_per_atom": -0.536, "structure_is_from": "the Materials Project"}, {"formula": "V6C5", "space_group": "P3_112", "share_of_atoms": 0.458, "formation_energy_eV_per_atom": -0.662, "structure_is_from": "the Materials Project"}, {"formula": "Ge", "share_of_atoms": 0.042}], "energy_above_that_mixture_meV_per_atom": 33}, "structure": {"cell": {"a": 2.96, "c": 17.144}, "sites": [["V", "2a", 0, 0, 0], ["V", "4f", "1/3", "2/3", 0.1324], ["Ge", "2b", 0, 0, 0.25], ["C", "4f", "1/3", "2/3", 0.5712]], "relaxed_in": "r²SCAN", "before_relaxation": {"source": "a calculated one, made by putting other elements into a structure from the Materials Project or the Crystallography Open Database and relaxing it with the learned potential PET-OMat", "space_group": "P6_3/mmc", "cell": {"a": 2.987, "c": 17.002}, "sites": [["V", "2a", 0, 0, 0], ["V", "4f", "1/3", "2/3", 0.1323], ["Ge", "2b", 0, 0, 0.25], ["C", "4f", "1/3", "2/3", 0.5714]]}}, "notes_on_the_results": {"notes": ["Through its 6 C, V1 shares edges with 12 V, and corners with 6 V (V–C–V 176°). Through its 3 C, V2 shares edges with 3 V, and corners with 9 V (V–C–V 95 to 176°). That count leaves out Ge.", "DFT often gives a metal weak moments that the real one lacks, so this one's may not be real."]}, "run_times": {"relaxation_and_ground_state": ["The learned potential PET-OMat, first guess at the structure, which DFT may not use (12 atoms): 11 s on 4 vCPUs (AMD EPYC).", "r²SCAN single point, 10 runs (12 atoms): from 6 s (288 k-points, light settings) to 18 s (900 k-points) on 4 vCPUs, summing to 1.9 min.", "r²SCAN single point, 5 runs (24 atoms, spin-polarised): from 15 s (144 k-points, light settings) to 26 s (450 k-points) on 16 vCPUs (AMD EPYC), summing to 87 s.", "r²SCAN relaxation (12 atoms, 441 k-points, 7 steps): 12 s on 4 vCPUs (AMD EPYC 9R45).", "r²SCAN relaxation, 2 runs: 9 s (12 atoms, 507 k-points, 6 steps) and 32 s (24 atoms, 450 k-points, spin-polarised, 5 steps) on 16 vCPUs.", "r²SCAN single point with band energies (24 atoms, 450 k-points, bands at 184 k-points, spin-polarised): 49 s on 16 vCPUs (AMD EPYC).", "Together these used 56 vCPU-minutes."]}}